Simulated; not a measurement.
{"material": "amorphous SiO₂/largely crystalline HfO₂ with an oxide layer of Ce, at 3.6×10¹⁴ cations/cm²", "family": "thinner and thicker dipole layers between amorphous silica and largely crystalline hafnia", "design": {"dopant": "Ce", "codopant": null, "share": 50, "cations": 4}, "added_cations_1e14_per_cm2": {"Ce": 3.63}, "method": "Learned potentials made this structure. NEP89 quenched the two films, and PET-MAD relaxed them, and then, with every mass set to 25 u, melted the middle of the stack at 5000 K, held it at 3200 K for 4.5 ps, cooled it to 1400 K in 9 ps and then to 100 K, and relaxed it. r²SCAN at 500 eV (PAW, Γ point, dipole correction) then relaxed it for up to 12 steps, towards 0.12 eV/Å. Atoms tagged 0 stayed where the potentials put them, and those tagged 2 moved as one body. The undoped stacks' and crystalline oxides' values were calculated beforehand in the DFT code, with the same PAW files. A threshold shift is the vacuum step of a blank, which is the same stack with a layer of HfO₂, less this stack's. The blank's layer has as many cations as this one. What HSE06 adds to the blank is taken from a blank with eight. No cell was tested for whether bonds still join the silica to the hafnia.", "check_against_measurements": "At this dose the method failed its check. With La, Al and Y, mean shifts from the blank were 0.165 V off, where predicting no shift gives 0.166, though the three came out in the measured order. From the stack with no layer, which wasn't the check's zero, they were 0.05 V off. The measured values were interpolated or scaled from other doses, and the other elements and quantities are unchecked at this one. No measured shift was compared for Ce.", "limits": "There is no silicon channel, gate metal or fixed charge, and the layer was put at the interface by hand. The potentials have no explicit long-range electrostatics. PET-MAD's energies favour large dipoles more than r²SCAN's do, so it probably exaggerates differences between layers. The slab's free faces can set its gap. The melt's height is fixed by an assumed volume for each oxide, which the added thickness mostly repeats.", "note": "This is one small glass. Its step scatters from glass to glass by 0.6 to 1.2 V, depending on the layer, so only the mean of many is a prediction. A state's shares are as the DFT code divides it among the atoms, and another division would give other shares.", "zero_of_the_shifts": "The blank only adds HfO₂ to HfO₂, which should shift nothing, yet its vacuum step lies 0.21 ± 0.05 V from that of the stack with no layer, for an unknown cause. So the zero of these shifts is unsure by about that much, and those from the blank were mostly more negative than the measured ones.", "threshold_shift_of_all_cells_V": {"mean": -0.343, "standard_error": 0.061, "cells": 125, "mean_from_the_stack_with_no_layer": -0.133}, "r2SCAN": {"vacuum_step_hafnia_less_silica_eV": -1.519, "slab_gap_eV": 0.877, "highest_filled_state_shares": {"Si": 0.0, "O": 0.96, "Hf": 0.04, "Ce": 0.0}, "lowest_empty_state_shares": {"Si": 0.0, "O": 0.03, "Hf": 0.0, "Ce": 0.97}, "threshold_shift_V": -0.417, "largest_force_left_eV_per_angstrom": 0.098, "dopants": {"Ce": {"effective_coordination_number": 4.79, "oxygen_bond_angstrom": 2.234, "share_of_its_oxygens_on_Si": 0.48, "share_of_its_oxygens_on_Hf": 0.71}}, "Si_O_Si_bridges": 37, "oxygens_on_one_Si": 22, "O_O_bonds": 0}, "structure_from_the_learned_potentials": {"cell_angstrom": [10.5, 10.5, 28.0], "elements": "Si O O O O Si Si O O O Si O Si O O Si Si O Si Si O O O O O O O Si O O Si O O O O O O O Si O Si Si O O Si O Si O O O O Si O O O O Si O O O Si O O Si O O Si O O Si Si Si O Hf Hf O O O O O O O O Hf O Hf O O O O O Hf O Hf O Hf O O O O O Hf Hf O O Hf Hf O O O O O Hf Hf O O O O Hf Hf O O O O Hf Hf O O O O Hf Hf O O Hf Hf O Hf Hf O O O Hf O Ce O O O O Ce O O Ce O O Ce", "tags": "000001011011011100101010101100101100001101100101011011011110000110100100221222121111112221212121122121112212111222111122122112111222222112212211111111111111", "positions_angstrom": [[2.89, 8.423, 5.748], [7.888, 6.806, 6.096], [8.286, 2.009, 7.075], [9.665, 8.575, 5.6], [4.387, 8.602, 5.173], [7.631, 10.383, 13.827], [6.776, 9.222, 8.63], [4.171, 3.375, 9.774], [6.182, 5.013, 12.724], [8.072, 8.752, 7.766], [0.254, 8.596, 10.58], [10.209, 5.341, 10.559], [1.938, 3.24, 6.815], [7.266, 10.428, 9.595], [5.193, 4.058, 15.016], [9.087, 6.162, 9.791], [1.843, 8.073, 8.289], [3.144, 2.26, 6.336], [5.518, 2.011, 18.124], [1.388, 6.0, 6.29], [6.08, 1.967, 10.592], [4.971, 0.527, 5.583], [8.344, 6.138, 13.018], [1.742, 9.541, 5.391], [7.635, 5.817, 10.469], [8.966, 5.626, 8.285], [9.498, 7.75, 9.956], [7.091, 6.11, 11.951], [0.643, 9.047, 7.748], [0.4, 2.81, 6.511], [0.396, 1.206, 10.085], [2.182, 4.626, 6.052], [3.933, 7.592, 11.434], [7.826, 3.539, 14.271], [7.006, 9.18, 5.338], [5.868, 2.868, 6.027], [1.496, 6.551, 7.822], [10.315, 5.756, 5.993], [3.57, 0.136, 14.584], [6.007, 8.122, 9.565], [8.16, 8.385, 6.172], [6.522, 0.426, 10.95], [6.645, 9.188, 14.173], [10.125, 0.452, 6.12], [8.85, 5.644, 6.661], [2.013, 1.56, 10.055], [0.329, 9.528, 6.21], [1.698, 8.19, 9.88], [4.987, 1.571, 8.087], [10.159, 2.219, 11.088], [0.65, 3.197, 14.012], [9.874, 1.693, 7.092], [0.083, 10.181, 10.508], [5.299, 9.911, 11.262], [2.157, 7.042, 5.313], [6.452, 7.584, 12.008], [5.327, 8.277, 11.055], [2.086, 3.957, 11.146], [4.431, 10.464, 15.958], [5.635, 9.435, 7.503], [4.702, 1.822, 6.494], [6.578, 3.609, 8.389], [3.113, 8.473, 7.365], [0.41, 2.965, 15.555], [7.39, 0.544, 12.314], [1.97, 3.516, 8.4], [2.554, 3.112, 9.868], [10.328, 1.296, 8.577], [8.047, 4.34, 6.197], [5.491, 2.661, 9.201], [7.188, 3.207, 6.919], [5.518, 9.542, 5.89], [3.534, 2.134, 20.999], [0.034, 0.664, 22.392], [8.666, 7.721, 17.223], [7.03, 2.134, 21.004], [5.279, 4.621, 22.769], [5.285, 7.062, 22.82], [5.295, 8.423, 19.202], [5.286, 9.871, 22.766], [0.028, 7.269, 17.893], [6.978, 1.641, 17.464], [8.674, 8.985, 19.091], [3.603, 7.112, 18.635], [1.572, 3.264, 19.132], [4.127, 5.535, 16.191], [0.031, 4.662, 20.812], [0.028, 7.385, 21.007], [0.039, 9.913, 20.808], [8.803, 3.713, 19.084], [1.786, 9.868, 22.763], [9.865, 7.409, 13.725], [3.531, 4.662, 20.814], [5.318, 8.683, 15.592], [0.032, 2.136, 21.006], [6.611, 9.798, 18.751], [1.984, 8.327, 19.198], [3.532, 7.383, 21.01], [8.78, 4.621, 22.768], [6.871, 8.856, 16.984], [7.036, 7.381, 21.001], [2.412, 1.977, 17.93], [6.922, 4.835, 18.653], [4.24, 2.463, 17.268], [1.786, 1.81, 22.816], [3.535, 0.664, 22.391], [8.121, 2.581, 16.045], [8.778, 7.066, 22.827], [5.735, 6.632, 15.342], [3.932, 7.69, 16.784], [7.251, 4.374, 16.666], [3.538, 9.908, 20.809], [7.032, 5.915, 22.396], [8.78, 3.251, 21.294], [9.775, 9.48, 16.833], [7.3, 1.158, 14.781], [3.14, 6.025, 14.546], [0.819, 8.303, 14.772], [7.031, 0.666, 22.395], [8.782, 8.501, 21.292], [2.666, 5.619, 17.677], [1.78, 4.618, 22.768], [8.786, 9.874, 22.76], [0.403, 8.231, 12.137], [0.23, 10.158, 15.238], [1.781, 8.499, 21.292], [8.308, 6.242, 18.48], [5.243, 5.81, 18.131], [9.951, 1.595, 15.688], [5.28, 1.814, 22.822], [5.281, 3.253, 21.294], [5.285, 8.499, 21.293], [1.776, 7.06, 22.822], [7.032, 9.911, 20.811], [0.027, 5.914, 22.398], [7.194, 5.406, 14.782], [1.33, 0.31, 17.905], [1.783, 3.252, 21.292], [3.529, 5.913, 22.399], [5.677, 3.245, 19.168], [8.78, 1.814, 22.821], [7.033, 4.659, 20.813], [0.298, 9.269, 18.636], [0.626, 5.978, 13.365], [0.178, 4.051, 12.14], [4.267, 1.3, 13.66], [9.882, 3.934, 16.388], [5.167, 0.639, 18.887], [9.168, 9.772, 13.943], [2.558, 7.338, 13.14], [3.772, 9.068, 14.029], [8.664, 6.801, 15.421], [5.728, 2.797, 13.47], [1.994, 0.423, 14.777], [1.78, 2.888, 16.358], [10.46, 4.958, 18.481]]}, "structure_after_r2SCAN": {"cell_angstrom": [10.5, 10.5, 28.0], "elements": "Si O O O O Si Si O O O Si O Si O O Si Si O Si Si O O O O O O O Si O O Si O O O O O O O Si O Si Si O O Si O Si O O O O Si O O O O Si O O O Si O O Si O O Si O O Si Si Si O Hf Hf O O O O O O O O Hf O Hf O O O O O Hf O Hf O Hf O O O O O Hf Hf O O Hf Hf O O O O O Hf Hf O O O O Hf Hf O O O O Hf Hf O O O O Hf Hf O O Hf Hf O Hf Hf O O O Hf O Ce O O O O Ce O O Ce O O Ce", "tags": "000001011011011100101010101100101100001101100101011011011110000110100100221222121111112221212121122121112212111222111122122112111222222112212211111111111111", "positions_angstrom": [[2.89, 8.423, 5.748], [7.888, 6.806, 6.096], [8.286, 2.009, 7.075], [9.665, 8.575, 5.6], [4.387, 8.602, 5.173], [8.164, 10.546, 13.759], [6.776, 9.222, 8.63], [4.207, 3.352, 9.772], [6.598, 4.924, 12.771], [8.072, 8.752, 7.766], [0.373, 8.62, 10.561], [10.298, 5.325, 10.591], [1.938, 3.24, 6.815], [7.319, 10.438, 9.566], [5.926, 4.105, 15.211], [9.216, 6.169, 9.782], [1.843, 8.073, 8.289], [3.144, 2.26, 6.336], [6.38, 2.03, 18.202], [1.388, 6.0, 6.29], [6.182, 1.982, 10.586], [4.971, 0.527, 5.583], [8.586, 6.388, 13.05], [1.742, 9.541, 5.391], [7.776, 5.927, 10.525], [8.966, 5.626, 8.285], [9.644, 7.752, 9.92], [7.304, 6.181, 12.028], [0.643, 9.047, 7.748], [0.4, 2.81, 6.511], [0.436, 1.221, 10.074], [2.182, 4.626, 6.052], [3.986, 7.766, 11.486], [8.557, 3.706, 14.238], [7.006, 9.18, 5.338], [5.868, 2.868, 6.027], [1.496, 6.551, 7.822], [10.315, 5.756, 5.993], [4.213, 0.095, 14.677], [6.053, 8.162, 9.638], [8.16, 8.385, 6.172], [6.708, 0.476, 10.967], [7.274, 9.296, 14.176], [10.125, 0.452, 6.12], [8.85, 5.644, 6.661], [2.056, 1.55, 10.03], [0.329, 9.528, 6.21], [1.809, 8.241, 9.864], [4.987, 1.571, 8.087], [10.258, 2.242, 11.123], [1.344, 3.252, 13.97], [9.874, 1.693, 7.092], [0.136, 10.199, 10.524], [5.533, 9.961, 11.416], [2.157, 7.042, 5.313], [6.448, 7.533, 12.125], [5.441, 8.346, 11.141], [2.14, 3.963, 11.109], [5.127, 10.478, 16.02], [5.635, 9.435, 7.503], [4.702, 1.822, 6.494], [6.578, 3.609, 8.389], [3.113, 8.473, 7.365], [1.172, 3.072, 15.528], [7.701, 0.656, 12.262], [1.97, 3.516, 8.4], [2.593, 3.099, 9.841], [10.328, 1.296, 8.577], [8.047, 4.34, 6.197], [5.524, 2.643, 9.202], [7.188, 3.207, 6.919], [5.518, 9.542, 5.89], [4.426, 2.159, 21.077], [0.925, 0.688, 22.47], [9.516, 7.752, 17.28], [7.921, 2.158, 21.082], [6.17, 4.646, 22.847], [6.176, 7.087, 22.898], [6.18, 8.408, 19.284], [6.177, 9.895, 22.843], [0.884, 7.294, 17.884], [7.796, 1.787, 17.413], [9.557, 8.996, 19.137], [4.47, 7.132, 18.779], [2.415, 3.327, 19.19], [4.752, 5.624, 16.259], [0.922, 4.686, 20.89], [0.92, 7.41, 21.085], [0.931, 9.938, 20.886], [9.693, 3.767, 19.134], [2.678, 9.893, 22.841], [10.258, 7.449, 13.714], [4.423, 4.687, 20.892], [6.066, 8.728, 15.684], [0.923, 2.161, 21.084], [7.515, 9.753, 18.837], [2.83, 8.336, 19.276], [4.424, 7.408, 21.087], [9.671, 4.646, 22.846], [7.68, 8.867, 17.017], [7.928, 7.406, 21.079], [3.179, 2.061, 17.932], [7.747, 4.898, 18.722], [5.046, 2.414, 17.402], [2.678, 1.834, 22.894], [4.426, 0.688, 22.468], [8.884, 2.722, 16.013], [9.67, 7.09, 22.905], [6.287, 6.707, 15.267], [4.697, 7.718, 16.906], [8.058, 4.477, 16.72], [4.43, 9.932, 20.887], [7.924, 5.94, 22.474], [9.672, 3.276, 21.372], [10.629, 9.532, 16.86], [7.89, 1.347, 14.71], [3.615, 5.96, 14.707], [1.328, 8.386, 14.632], [7.922, 0.69, 22.473], [9.673, 8.526, 21.37], [3.441, 5.661, 17.842], [2.671, 4.642, 22.846], [9.678, 9.899, 22.838], [0.576, 8.234, 12.094], [0.806, 10.258, 15.174], [2.673, 8.524, 21.37], [9.156, 6.287, 18.543], [6.072, 5.834, 18.2], [10.689, 1.702, 15.71], [6.171, 1.839, 22.9], [6.173, 3.278, 21.372], [6.176, 8.524, 21.371], [2.667, 7.085, 22.9], [7.924, 9.936, 20.889], [0.919, 5.938, 22.475], [7.782, 5.471, 14.888], [2.149, 0.4, 18.1], [2.674, 3.276, 21.37], [4.421, 5.938, 22.477], [6.56, 3.27, 19.232], [9.672, 1.839, 22.899], [7.925, 4.684, 20.891], [1.174, 9.304, 18.696], [0.978, 6.008, 13.412], [0.337, 4.045, 12.2], [4.879, 1.285, 13.75], [10.658, 4.043, 16.38], [6.171, 0.651, 18.988], [9.72, 10.038, 13.892], [2.956, 7.353, 13.343], [4.367, 9.024, 14.158], [9.253, 6.842, 15.496], [6.302, 2.83, 13.593], [2.646, 0.41, 14.916], [2.542, 2.987, 16.353], [11.334, 4.993, 18.549]]}, "run_times": ["melt and quench of 2 cells with the learned potential PET-MAD, 64 runs (156 atoms): 2,606 to 5,207 s each on 4 vCPUs (AMD EPYC, Intel Xeon).", "r²SCAN relaxation, 128 runs (156 atoms): 310 to 4,120 s each on 16 vCPUs (AMD EPYC, Intel Xeon).", "HSE06 single point, 4 runs (156 atoms): 414 to 1,351 s each on 16 vCPUs (AMD EPYC)."]}